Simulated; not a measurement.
{"subject": "A step of wet etching: the Si–N bond of SiF₃–N(CH₃)₂, attacked in water by HF₂⁻, with 3 further water molecules", "context": "The cluster is a free molecule that stands for one site of SiCN, with no lattice to hold it. The etchant is met in buffered and dilute HF. Clusters and etchants are crossed systematically, so this needn't be a workable etch, and one step's rate isn't a film's etch rate.", "cluster_smiles": "C[N:2](C)[Si:1](F)(F)F", "etchant_smiles": "[F-:3].F", "numbered_atoms": "1 is the centre, 2 leaves it, and 3 or an atom like it attacks. Protons on N, O, S and halogens are free to move, so the names are of the starting forms.", "total_charge": -1, "method": {"search": "A learned potential (OrbMol-v2), with a correction for the solvent that we fitted to DFT, searched at random for the complexes, intermediates and saddles, with protons passing directly or by way of the other molecules. It kept only paths on which the named etchant breaks the named bond, though a water may bind the centre too, and which leave the cluster's other bonds whole. So an attack by another of the molecules, on another bond or on a capping group may be faster. Most of that search ran on a quicker network that we taught to copy the potential, which then refined the lowest. All structures are closed shells, so no path by way of radicals, or of the solid's own electrons and holes, was searched.", "structures_and_vibrations": "B3LYP-D4 in PySCF, in a C-PCM continuum of water with SMD's radii (but at least 2 Å for metals), then converged the lowest candidates, followed each saddle downhill to both its ends by relaxations in short steps, and gave the vibrations, by differences of its forces. Its basis is def2-SVP on H to F, and def2-TZVP on heavier atoms without the main groups' f functions, with diffuse functions on N, chalcogens and halogens. Every structure, vibration and energy here is from DFT or beyond. ", "energies": "Final energies are single points by PySCF, in the def2-TZVPD basis with density fitting, in SMD's continuum of water at 25 °C, with SMD18's radii for Br and I and at least 2 Å for each metal. Elements past Kr have def2's scalar-relativistic core potentials, and there is no other relativity, no spin–orbit coupling and no counterpoise correction. The second continuum is C-PCM, with 1.2 times the van der Waals radii (1.32 Å for H, and at least 2.4 Å for metals) and no surface tensions. The values in a vacuum are on the same structures. There most ions with two or more negative charges don't bind their last electrons, which only the basis holds in. CCSD(T) is a composite estimate of its basis limit in a vacuum, with ωB97M-V's solvation energy added: Hartree–Fock in quadruple zeta, MP2's correlation extrapolated from triple and quadruple zeta (both by PySCF), and Psi4's DLPNO-CCSD(T) less its local MP2 in triple zeta, with its normal cut-offs, but for a tight one on pairs and looser ones on triples. The bases are jun-cc-pV(n+d)Z for H, B to F and Al to Cl, cc-pwCVnZ for the d block, and aug-cc-pwCVnZ less its highest diffuse shell for the heavier p block, with core potentials from Cu on. The d block's outer cores and the heavier p block's d shells are correlated, and other cores are frozen. On 14 small reactions of ours, the local approximation was 0.014 eV (0.6% of their mean size) from canonical CCSD(T) on average, and at most 0.04 eV (3%), and bound every complex a little too weakly.", "charges_and_bond_orders": "Charges, Wiberg's bond orders (both in intrinsic atomic orbitals) and frontier levels are ωB97M-V's in SMD. Atoms are numbered by their lines in that point's own structure, and angles are in degrees.", "free_energies": "A free energy adds to each method's energy the zero-point and thermal terms of a rigid rotor and harmonic oscillator, with Grimme's free-rotor entropy for soft modes, at 1 mol/L. Each state is the lowest arrangement that was found for it, with no symmetry number or entropy of conformers, so values are for one bond. Changes of conformer and of hydrogen bonds, the moves of protons away from an intermediate's centre or within the reactants' and products' complexes, and a metal's uptake of water are all taken to be fast.", "barriers_and_rates": "The barrier is the largest rise in free energy along the path, from the separate reactants, their complex, or any intermediate that is reached before that rise's top. B3LYP-D4, with estimated thermal terms, judges which minima off the path are so reached. But where such a minimum seemed deep enough to raise the barrier, and its way in lay within about 30 kJ/mol of that top, ωB97M-V at 25 °C settles it for all methods. Every method's barrier is along the path that is lowest by ωB97M-V, which needn't be its own lowest. Rates are Eyring's, with no tunnelling or recrossing. The continuum is that of pure water at 25 °C at every temperature, which is a rough stand-in for a hot or concentrated bath, and its own entropy is counted in the energy. Bringing molecules together costs a gas's entropy here, so a barrier from the separate reactants probably grows too fast with temperature, by roughly 15 kJ/mol in 100 K, and these rates give no reliable activation energy."}, "known_errors": "These calculations missed their check against measurements, in every method. On 31 measured rates of molecules in water, ωB97M-V's barriers are 13 kJ/mol (17%) off on average, which is over a hundredfold in rate. It orders 49 of 53 clearly different pairs of molecules' rates rightly, but its differences are about as far off as the measured ones are large. Against 19 etch rates of Si, Ge and their compounds, each taken as one site's barrier, it's 27 kJ/mol (30%) off, and orders only 16 of 21 clear pairs rightly, so it doesn't predict selectivities. Its 22 activation energies are 30 kJ/mol (51%) too low on average. No molecule tested an oxidation, fluoride's attack on Si, or any bond of Si or Ge but Si–O, and nothing tested HfO₂, ZrO₂, a low-k film or any III–V compound but AlN. For Si–N bonds, ωB97M-V's barriers are 38 kJ/mol (40%) too low on average against six etch rates of silicon nitride, and they wrongly make it faster than silica in dilute HF. In our own tests, three new searches in place of the one, with an earlier and less thorough way of following them up, moved 102 barriers by 4 kJ/mol (6%) on average, 13 of them by over 10, and by at most 26. Converging and vibrating the structures again in a triple-zeta basis on every atom moved 21 smaller cases' barriers by 1.2 kJ/mol (1.4%) on average, and by at most 4. The forces leave out the grid's response. Adding it, on a finer grid, moved 34 structures' free energies by 0.3 kJ/mol on average (0.4% of a typical barrier), and by at most 3.", "separate_reactants": {"about": "The zero of every level is the cluster alone at 1 mol/L, and the etchant together with its waters at 1 mol/L, each in the continuum. The etchant's waters are arranged as in a further search, for forms with fewer hydrogen bonds, whose softer vibrations lower the free energy. ", "cluster": {"centre": "Si4", "centre's_charge": 2.07, "centre's_neighbours": [{"atoms": "Si4–N2", "group": "N(C)(C), which leaves", "length_ang": 1.66, "bond_order": 0.86, "charge": -0.74, "hydrogen_bonds_accepted": 0}, {"atoms": "Si4–F5", "group": "F", "length_ang": 1.602, "bond_order": 0.64, "charge": -0.58, "hydrogen_bonds_accepted": 0, "angle_from_the_leaving_atom": 117}, {"atoms": "Si4–F6", "group": "F", "length_ang": 1.594, "bond_order": 0.65, "charge": -0.57, "hydrogen_bonds_accepted": 0, "angle_from_the_leaving_atom": 112}, {"atoms": "Si4–F7", "group": "F", "length_ang": 1.594, "bond_order": 0.65, "charge": -0.57, "hydrogen_bonds_accepted": 0, "angle_from_the_leaving_atom": 112}], "highest_filled_eV": -9.391, "lowest_empty_eV": 0.84}, "etchant_with_its_waters": {"molecules": "HF₂⁻ + 3 H₂O", "highest_filled_eV": -11.33, "imaginary_modes_counted_as_real_per_cm": ["52i"]}}, "mechanism": "associative: the centre takes a new group, and the bond breaks afterwards", "lowest_path_found": [{"point": "the reactants' complex", "molecules": "SiC₂H₆NF₃ + HF₂⁻ + 3 H₂O", "free_energy_at_25_C_kJ_per_mol": {"ωB97M-V": 42.9, "PBE0-D3(BJ)": 39.6, "r²SCAN-D4": 35.1, "LC-ωPBE-D3(BJ)": 45.3, "ωB97M-V in C-PCM": 41.9}, "energy_without_thermal_terms_by_ωB97M-V_kJ_per_mol": -22.8, "centre": "Si4", "centre's_charge": 2.07, "centre's_neighbours": [{"atoms": "Si4–N2", "group": "N(C)(C), which leaves", "length_ang": 1.674, "bond_order": 0.82, "charge": -0.73, "hydrogen_bonds_accepted": 1}, {"atoms": "Si4–F5", "group": "F", "length_ang": 1.589, "bond_order": 0.66, "charge": -0.56, "hydrogen_bonds_accepted": 0, "angle_from_the_leaving_atom": 111}, {"atoms": "Si4–F6", "group": "F", "length_ang": 1.589, "bond_order": 0.66, "charge": -0.56, "hydrogen_bonds_accepted": 0, "angle_from_the_leaving_atom": 111}, {"atoms": "Si4–F7", "group": "F", "length_ang": 1.598, "bond_order": 0.65, "charge": -0.57, "hydrogen_bonds_accepted": 0, "angle_from_the_leaving_atom": 117}]}, {"point": "saddle 1", "what": "Between the two ends of its descents, Si4–F9 forms and H19 moves from F9 to F8.", "unstable_mode_per_cm": "149i", "that_mode_mostly_changes": ["Si4–F9"], "free_energy_at_25_C_kJ_per_mol": {"ωB97M-V": 43.2, "PBE0-D3(BJ)": 49.5, "r²SCAN-D4": 39.9, "LC-ωPBE-D3(BJ)": 52.7, "ωB97M-V in C-PCM": 42.7}, "energy_without_thermal_terms_by_ωB97M-V_kJ_per_mol": -23.5, "centre": "Si4", "centre's_charge": 2.01, "centre's_neighbours": [{"atoms": "Si4–N2", "group": "N(C)(C), which leaves", "length_ang": 1.678, "bond_order": 0.83, "charge": -0.72, "hydrogen_bonds_accepted": 0}, {"atoms": "Si4–F5", "group": "F", "length_ang": 1.602, "bond_order": 0.64, "charge": -0.57, "hydrogen_bonds_accepted": 0, "angle_from_the_leaving_atom": 117}, {"atoms": "Si4–F6", "group": "F", "length_ang": 1.61, "bond_order": 0.63, "charge": -0.58, "hydrogen_bonds_accepted": 0, "angle_from_the_leaving_atom": 122}, {"atoms": "Si4–F7", "group": "F", "length_ang": 1.633, "bond_order": 0.59, "charge": -0.61, "hydrogen_bonds_accepted": 0, "angle_from_the_leaving_atom": 104}, {"atoms": "Si4–F9", "group": "F", "length_ang": 2.314, "bond_order": 0.17, "charge": -0.59, "hydrogen_bonds_accepted": 2, "angle_from_the_leaving_atom": 87}], "other_changing_bonds": [{"atoms": "F8–H19", "length_ang": 1.047, "bond_order": 0.51}, {"atoms": "F9–H19", "length_ang": 1.266, "bond_order": 0.3}]}, {"point": "intermediate 1", "what": "an adduct", "molecules": "SiC₂H₆NF₄⁻ + HF + 3 H₂O", "free_energy_at_25_C_kJ_per_mol": {"ωB97M-V": 1.4, "PBE0-D3(BJ)": 5.0, "r²SCAN-D4": -7.2, "LC-ωPBE-D3(BJ)": 8.4, "ωB97M-V in C-PCM": 1.9}, "energy_without_thermal_terms_by_ωB97M-V_kJ_per_mol": -78.6, "centre": "Si4", "centre's_charge": 1.98, "centre's_neighbours": [{"atoms": "Si4–N2", "group": "N(C)(C), which leaves", "length_ang": 1.747, "bond_order": 0.72, "charge": -0.7, "hydrogen_bonds_accepted": 1}, {"atoms": "Si4–F5", "group": "F", "length_ang": 1.704, "bond_order": 0.5, "charge": -0.62, "hydrogen_bonds_accepted": 1, "angle_from_the_leaving_atom": 94}, {"atoms": "Si4–F6", "group": "F", "length_ang": 1.646, "bond_order": 0.59, "charge": -0.6, "hydrogen_bonds_accepted": 0, "angle_from_the_leaving_atom": 120}, {"atoms": "Si4–F7", "group": "F", "length_ang": 1.641, "bond_order": 0.6, "charge": -0.6, "hydrogen_bonds_accepted": 0, "angle_from_the_leaving_atom": 122}, {"atoms": "Si4–F8", "group": "F", "length_ang": 1.712, "bond_order": 0.49, "charge": -0.61, "hydrogen_bonds_accepted": 1, "angle_from_the_leaving_atom": 93}]}, {"point": "saddle 2", "what": "Between the two ends of its descents, H22 moves from F9 to O10 and H23 moves from O10 to N2.", "unstable_mode_per_cm": "880i", "that_mode_mostly_changes": ["N2–H23", "O10–H23"], "free_energy_at_25_C_kJ_per_mol": {"ωB97M-V": 11.6, "PBE0-D3(BJ)": 10.3, "r²SCAN-D4": -6.0, "LC-ωPBE-D3(BJ)": 13.9, "ωB97M-V in C-PCM": 15.4}, "energy_without_thermal_terms_by_ωB97M-V_kJ_per_mol": -64.7, "centre": "Si4", "centre's_charge": 2.01, "centre's_neighbours": [{"atoms": "Si4–N2", "group": "N(C)(C), which leaves", "length_ang": 1.794, "bond_order": 0.62, "charge": -0.63, "hydrogen_bonds_accepted": 1}, {"atoms": "Si4–F5", "group": "F", "length_ang": 1.689, "bond_order": 0.52, "charge": -0.61, "hydrogen_bonds_accepted": 1, "angle_from_the_leaving_atom": 94}, {"atoms": "Si4–F6", "group": "F", "length_ang": 1.639, "bond_order": 0.61, "charge": -0.59, "hydrogen_bonds_accepted": 0, "angle_from_the_leaving_atom": 118}, {"atoms": "Si4–F7", "group": "F", "length_ang": 1.632, "bond_order": 0.61, "charge": -0.59, "hydrogen_bonds_accepted": 0, "angle_from_the_leaving_atom": 119}, {"atoms": "Si4–F8", "group": "F", "length_ang": 1.701, "bond_order": 0.51, "charge": -0.61, "hydrogen_bonds_accepted": 1, "angle_from_the_leaving_atom": 92}], "other_changing_bonds": [{"atoms": "N2–H23", "length_ang": 1.35, "bond_order": 0.36}, {"atoms": "F9–H22", "length_ang": 1.322, "bond_order": 0.27}, {"atoms": "O10–H22", "length_ang": 1.077, "bond_order": 0.57}, {"atoms": "O10–H23", "length_ang": 1.175, "bond_order": 0.47}]}, {"point": "intermediate 2", "what": "an adduct", "molecules": "SiC₂H₇NF₄ + F⁻ + 3 H₂O", "free_energy_at_25_C_kJ_per_mol": {"ωB97M-V": -51.5, "PBE0-D3(BJ)": -44.4, "r²SCAN-D4": -58.0, "LC-ωPBE-D3(BJ)": -46.2, "ωB97M-V in C-PCM": -40.4}, "energy_without_thermal_terms_by_ωB97M-V_kJ_per_mol": -131.5, "centre": "Si4", "centre's_charge": 2.06, "centre's_neighbours": [{"atoms": "Si4–N2", "group": "NH(C)(C), which leaves", "length_ang": 1.929, "bond_order": 0.47, "charge": -0.5, "hydrogen_bonds_accepted": 0}, {"atoms": "Si4–F5", "group": "F", "length_ang": 1.626, "bond_order": 0.6, "charge": -0.58, "hydrogen_bonds_accepted": 1, "angle_from_the_leaving_atom": 89}, {"atoms": "Si4–F6", "group": "F", "length_ang": 1.66, "bond_order": 0.58, "charge": -0.62, "hydrogen_bonds_accepted": 0, "angle_from_the_leaving_atom": 180}, {"atoms": "Si4–F7", "group": "F", "length_ang": 1.624, "bond_order": 0.61, "charge": -0.59, "hydrogen_bonds_accepted": 0, "angle_from_the_leaving_atom": 89}, {"atoms": "Si4–F9", "group": "F", "length_ang": 1.626, "bond_order": 0.6, "charge": -0.58, "hydrogen_bonds_accepted": 0, "angle_from_the_leaving_atom": 88}]}, {"point": "saddle 3", "what": "Between the two ends of its descents, Si4–F9 forms.", "unstable_mode_per_cm": "66i", "that_mode_mostly_changes": ["Si4–F9"], "free_energy_at_25_C_kJ_per_mol": {"ωB97M-V": -37.1, "PBE0-D3(BJ)": -24.8, "r²SCAN-D4": -43.5, "LC-ωPBE-D3(BJ)": -29.4, "ωB97M-V in C-PCM": -24.9}, "energy_without_thermal_terms_by_ωB97M-V_kJ_per_mol": -117.2, "centre": "Si4", "centre's_charge": 2.03, "centre's_neighbours": [{"atoms": "Si4–N2", "group": "NH(C)(C), which leaves", "length_ang": 1.939, "bond_order": 0.46, "charge": -0.49, "hydrogen_bonds_accepted": 0}, {"atoms": "Si4–F5", "group": "F", "length_ang": 1.63, "bond_order": 0.59, "charge": -0.59, "hydrogen_bonds_accepted": 0, "angle_from_the_leaving_atom": 87}, {"atoms": "Si4–F6", "group": "F", "length_ang": 1.618, "bond_order": 0.6, "charge": -0.59, "hydrogen_bonds_accepted": 0, "angle_from_the_leaving_atom": 93}, {"atoms": "Si4–F7", "group": "F", "length_ang": 1.669, "bond_order": 0.57, "charge": -0.61, "hydrogen_bonds_accepted": 0, "angle_from_the_leaving_atom": 170}, {"atoms": "Si4–F8", "group": "F", "length_ang": 1.63, "bond_order": 0.59, "charge": -0.59, "hydrogen_bonds_accepted": 0, "angle_from_the_leaving_atom": 88}, {"atoms": "Si4–F9", "group": "F", "length_ang": 2.89, "bond_order": 0.05, "charge": -0.67, "hydrogen_bonds_accepted": 4, "angle_from_the_leaving_atom": 68}]}, {"point": "intermediate 3", "what": "an adduct", "molecules": "SiC₂H₇NF₅⁻ + 3 H₂O", "free_energy_at_25_C_kJ_per_mol": {"ωB97M-V": -108.4, "PBE0-D3(BJ)": -90.1, "r²SCAN-D4": -109.6, "LC-ωPBE-D3(BJ)": -97.3, "ωB97M-V in C-PCM": -99.6}, "energy_without_thermal_terms_by_ωB97M-V_kJ_per_mol": -204.5, "centre": "Si4", "centre's_charge": 1.98, "centre's_neighbours": [{"atoms": "Si4–N2", "group": "NH(C)(C), which leaves", "length_ang": 1.999, "bond_order": 0.41, "charge": -0.47, "hydrogen_bonds_accepted": 0}, {"atoms": "Si4–F5", "group": "F", "length_ang": 1.721, "bond_order": 0.48, "charge": -0.62, "hydrogen_bonds_accepted": 1, "angle_from_the_leaving_atom": 86}, {"atoms": "Si4–F6", "group": "F", "length_ang": 1.685, "bond_order": 0.52, "charge": -0.64, "hydrogen_bonds_accepted": 0, "angle_from_the_leaving_atom": 91}, {"atoms": "Si4–F7", "group": "F", "length_ang": 1.685, "bond_order": 0.54, "charge": -0.64, "hydrogen_bonds_accepted": 0, "angle_from_the_leaving_atom": 175}, {"atoms": "Si4–F8", "group": "F", "length_ang": 1.685, "bond_order": 0.52, "charge": -0.64, "hydrogen_bonds_accepted": 0, "angle_from_the_leaving_atom": 91}, {"atoms": "Si4–F9", "group": "F", "length_ang": 1.714, "bond_order": 0.48, "charge": -0.62, "hydrogen_bonds_accepted": 1, "angle_from_the_leaving_atom": 86}]}, {"point": "saddle 4", "what": "Between the two ends of its descents, Si4–N2 breaks.", "unstable_mode_per_cm": "85i", "that_mode_mostly_changes": ["N2–Si4"], "free_energy_at_25_C_kJ_per_mol": {"ωB97M-V": -50.1, "PBE0-D3(BJ)": -33.9, "r²SCAN-D4": -53.8, "LC-ωPBE-D3(BJ)": -33.9, "ωB97M-V in C-PCM": -48.8}, "energy_without_thermal_terms_by_ωB97M-V_kJ_per_mol": -133.9, "centre": "Si4", "centre's_charge": 2.06, "centre's_neighbours": [{"atoms": "Si4–N2", "group": "NH(C)(C), which leaves", "length_ang": 2.864, "bond_order": 0.08, "charge": -0.52, "hydrogen_bonds_accepted": 1}, {"atoms": "Si4–F5", "group": "F", "length_ang": 1.66, "bond_order": 0.56, "charge": -0.62, "hydrogen_bonds_accepted": 0, "angle_from_the_leaving_atom": 75}, {"atoms": "Si4–F6", "group": "F", "length_ang": 1.676, "bond_order": 0.54, "charge": -0.6, "hydrogen_bonds_accepted": 1, "angle_from_the_leaving_atom": 86}, {"atoms": "Si4–F7", "group": "F", "length_ang": 1.662, "bond_order": 0.56, "charge": -0.62, "hydrogen_bonds_accepted": 0, "angle_from_the_leaving_atom": 76}, {"atoms": "Si4–F8", "group": "F", "length_ang": 1.626, "bond_order": 0.59, "charge": -0.61, "hydrogen_bonds_accepted": 0, "angle_from_the_leaving_atom": 174}, {"atoms": "Si4–F9", "group": "F", "length_ang": 1.656, "bond_order": 0.56, "charge": -0.61, "hydrogen_bonds_accepted": 0, "angle_from_the_leaving_atom": 83}]}, {"point": "the products' complex", "molecules": "SiHOF₅²⁻ + C₂H₈N⁺ + 2 H₂O", "free_energy_at_25_C_kJ_per_mol": {"ωB97M-V": -119.7, "PBE0-D3(BJ)": -105.3, "r²SCAN-D4": -125.5, "LC-ωPBE-D3(BJ)": -110.3, "ωB97M-V in C-PCM": -116.8}, "energy_without_thermal_terms_by_ωB97M-V_kJ_per_mol": -214.1, "centre": "Si4", "centre's_charge": 1.98, "centre's_neighbours": [{"atoms": "Si4–N2", "group": "NH₂(C)(C), which leaves", "length_ang": 3.769, "bond_order": 0, "charge": -0.34, "hydrogen_bonds_accepted": 0}, {"atoms": "Si4–F5", "group": "F", "length_ang": 1.709, "bond_order": 0.51, "charge": -0.66, "hydrogen_bonds_accepted": 0}, {"atoms": "Si4–F6", "group": "F", "length_ang": 1.745, "bond_order": 0.46, "charge": -0.62, "hydrogen_bonds_accepted": 1}, {"atoms": "Si4–F7", "group": "F", "length_ang": 1.709, "bond_order": 0.5, "charge": -0.66, "hydrogen_bonds_accepted": 0}, {"atoms": "Si4–F8", "group": "F", "length_ang": 1.71, "bond_order": 0.5, "charge": -0.66, "hydrogen_bonds_accepted": 0}, {"atoms": "Si4–F9", "group": "F", "length_ang": 1.727, "bond_order": 0.47, "charge": -0.63, "hydrogen_bonds_accepted": 1}, {"atoms": "Si4–O10", "group": "OH", "length_ang": 1.762, "bond_order": 0.55, "charge": -0.91, "hydrogen_bonds_accepted": 1}]}], "barrier": {"at_25_C_kJ_per_mol": {"ωB97M-V": 58.3, "PBE0-D3(BJ)": 56.1, "r²SCAN-D4": 55.8, "LC-ωPBE-D3(BJ)": 63.5, "ωB97M-V in C-PCM": 50.8}, "range_over_the_methods_kJ_per_mol": 12.7, "that_range_as_percent_of_ωB97M-V's_barrier": 22, "by_ωB97M-V_it_runs": "from intermediate 3 to saddle 4", "its_parts_by_ωB97M-V_kJ_per_mol": {"energy_in_a_vacuum": -1.2, "the_continuum": 71.8, "zero_point_energy": -8.0, "thermal_enthalpy": 1.9, "minus_T_times_entropy": -6.2}, "the_same_rise_by_the_structures'_B3LYP-D4_kJ_per_mol": 65.6}, "rates": [{"celsius": 25, "barrier_by_ωB97M-V_kJ_per_mol": 58.3, "log10_of_the_rate_per_second_with_1_mol_per_L_of_etchant": {"ωB97M-V": 2.6, "PBE0-D3(BJ)": 3.0, "r²SCAN-D4": 3.0, "LC-ωPBE-D3(BJ)": 1.7, "ωB97M-V in C-PCM": 3.9}}, {"celsius": 80, "barrier_by_ωB97M-V_kJ_per_mol": 57.5, "log10_of_the_rate_per_second_with_1_mol_per_L_of_etchant": {"ωB97M-V": 4.4, "PBE0-D3(BJ)": 3.9, "r²SCAN-D4": 4.7, "LC-ωPBE-D3(BJ)": 3.4, "ωB97M-V in C-PCM": 4.9}}], "net_reaction": {"about": "That bond's reaction with the neutral reagent, between separate molecules in the continuum with no explicit water, each at 1 mol/L but for water, which is pure. Against eight measured equilibria, ωB97M-V's net reactions are 28 kJ/mol (109%) too favourable for the four in which HF replaces a borate's OH, and 6 (47%) off on average for the rest. Against the NBS tables (Wagman et al., J. Phys. Chem. Ref. Data 11, Suppl. 2, 1982), ωB97M-V in SMD hydrates a lone HF 14 kJ/mol (43%) too weakly, and a water 4 kJ/mol (16%) too strongly, which by itself makes the side with HF too high.", "smiles": "CN(C)[Si](F)(F)F + F >> CNC + F[Si](F)(F)F", "free_energy_at_25_C_kJ_per_mol": {"ωB97M-V": -59.7, "PBE0-D3(BJ)": -57.3, "r²SCAN-D4": -66.9, "LC-ωPBE-D3(BJ)": -52.9, "CCSD(T)": -63.5, "ωB97M-V in C-PCM": -52.4}, "energy_without_thermal_terms_by_ωB97M-V_kJ_per_mol": -56.6}, "other_saddles_or_held_points": {"about": "These are the structures' own B3LYP-D4 energies, with no thermal terms, above the reactants' complex. None is on the paths above.", "list": [{"between": ["intermediate 2", "an adduct"], "is_a_saddle": true, "energy_kJ_per_mol": -70.1, "changing_bonds_ang": ["Si–O 2.92"]}, {"between": ["intermediate 2", "an adduct"], "is_a_saddle": true, "energy_kJ_per_mol": -66.7, "changing_bonds_ang": ["Si–O 2.99"]}, {"between": ["an adduct", "an adduct"], "is_a_saddle": true, "energy_kJ_per_mol": -58.1, "changing_bonds_ang": ["Si–F 2.44", "F–H 1.21", "F–H 1.08"]}, {"between": ["the products' complex", "an adduct"], "is_a_saddle": true, "energy_kJ_per_mol": -56.8, "changing_bonds_ang": ["N–Si 3.26"]}, {"between": ["the products' complex", "an adduct"], "is_a_saddle": true, "energy_kJ_per_mol": -55.0, "changing_bonds_ang": ["N–Si 3.34", "F–H 1.03", "O–H 1.37"]}, {"between": ["an adduct", "an adduct"], "is_a_saddle": true, "energy_kJ_per_mol": -21.8, "changing_bonds_ang": ["N–H 1.44", "F–H 1.24", "O–H 1.13", "O–H 1.12"]}, {"between": ["the reactants' complex", "an adduct"], "is_a_saddle": true, "energy_kJ_per_mol": 8.4, "changing_bonds_ang": ["Si–O 2.55", "F–H 1.14", "F–H 1.14"]}, {"between": ["an adduct", "an adduct"], "is_a_saddle": true, "energy_kJ_per_mol": 10.8, "changing_bonds_ang": ["N–H 2.44", "O–H 1.05", "O–H 1.50"]}, {"between": ["the reactants' complex", "an adduct"], "is_a_saddle": true, "energy_kJ_per_mol": 18.7, "changing_bonds_ang": ["Si–O 2.71", "F–H 1.34", "F–H 1.21", "O–H 1.07", "O–H 1.15"]}]}, "starts_in_the_search": 8337, "series": ["SiF₃ bound to N, in which what changes is the group that leaves", "SiF₃–N(CH₃)₂ with each etchant"], "structures_ang": {"the separate cluster": ["C -0.325 1.297 -0.690", "N -0.006 0.086 0.069", "C 1.265 0.148 0.796", "Si -0.873 -1.321 -0.084", "F -0.450 -2.320 -1.263", "F -0.768 -2.225 1.226", "F -2.416 -1.037 -0.366", "H -1.297 1.203 -1.193", "H 0.445 1.496 -1.456", "H -0.371 2.165 -0.011", "H 1.251 0.993 1.505", "H 1.438 -0.775 1.367", "H 2.110 0.291 0.101"], "the reactants' complex": ["C 0.105 -0.665 -2.582", "N 0.040 0.515 -1.704", "C 0.980 1.584 -2.081", "Si -1.377 0.875 -0.888", "F -1.121 1.969 0.234", "F -1.983 -0.425 -0.203", "F -2.582 1.460 -1.759", "F 0.301 -2.854 1.186", "F -1.503 -2.472 2.535", "O 1.599 -0.617 0.592", "O -1.626 0.166 3.234", "O 0.954 1.085 2.625", "H -0.147 -0.402 -3.624", "H 1.126 -1.079 -2.561", "H -0.588 -1.445 -2.236", "H 0.775 1.954 -3.101", "H 2.008 1.190 -2.052", "H 0.914 2.425 -1.378", "H 1.125 -1.461 0.798", "H -0.720 0.498 3.047", "H 1.121 -0.250 -0.179", "H 1.231 0.468 1.899", "H -1.595 -0.783 2.985", "H 1.584 0.926 3.343", "H -0.619 -2.663 1.869"], "saddle 1": ["C -2.555 1.104 -0.923", "N -1.186 0.636 -1.143", "C -0.940 -0.702 -0.615", "Si -0.038 1.648 -1.831", "F 1.128 0.960 -2.687", "F 0.448 3.005 -1.114", "F -0.851 2.386 -3.039", "F 0.721 1.362 1.965", "F 1.408 0.888 -0.192", "O -0.030 -0.993 3.121", "O 1.507 -2.887 1.689", "O 2.708 -1.417 -0.382", "H -2.791 1.132 0.156", "H -3.280 0.430 -1.414", "H -2.703 2.114 -1.328", "H 0.038 -1.080 -0.929", "H -1.713 -1.392 -0.996", "H -0.980 -0.721 0.489", "H 1.030 1.154 0.986", "H 0.210 -0.126 2.727", "H -0.950 -1.133 2.852", "H 1.941 -2.373 0.972", "H 0.974 -2.226 2.184", "H 3.645 -1.230 -0.219", "H 2.259 -0.538 -0.330"], "intermediate 1": ["C -1.631 1.297 0.194", "N -0.841 0.366 -0.627", "C -0.719 0.889 -1.999", "Si -0.855 -1.354 -0.325", "F -1.880 -1.230 1.031", "F 0.268 -2.033 0.668", "F -1.952 -2.355 -1.024", "F 0.207 -1.683 -1.627", "F 1.802 0.506 2.611", "O 1.709 1.007 0.279", "O 2.829 -0.835 -1.401", "O -0.645 -0.523 3.481", "H -1.555 1.055 1.258", "H -2.699 1.302 -0.091", "H -1.240 2.318 0.050", "H -0.295 1.907 -1.969", "H -1.705 0.953 -2.495", "H -0.062 0.261 -2.608", "H 2.271 0.387 -0.253", "H 0.212 -0.164 3.176", "H -1.098 -0.791 2.660", "H 1.775 0.712 1.583", "H 0.778 0.787 -0.026", "H 3.371 -1.532 -0.999", "H 1.952 -1.248 -1.545"], "saddle 2": ["C -1.526 1.314 0.273", "N -0.703 0.416 -0.574", "C -0.733 0.901 -1.980", "Si -0.850 -1.357 -0.346", "F -1.917 -1.228 0.957", "F 0.211 -2.091 0.663", "F -1.990 -2.176 -1.179", "F 0.247 -1.662 -1.610", "F 1.644 0.540 2.568", "O 1.623 0.999 0.214", "O 2.901 -0.887 -1.286", "O -0.575 -0.559 3.464", "H -1.388 1.079 1.333", "H -2.595 1.237 0.022", "H -1.198 2.350 0.099", "H -0.436 1.960 -1.993", "H -1.747 0.817 -2.402", "H -0.035 0.330 -2.599", "H 2.229 0.366 -0.249", "H 0.258 -0.148 3.111", "H -1.072 -0.823 2.672", "H 1.656 0.785 1.269", "H 0.549 0.703 -0.159", "H 3.405 -1.552 -0.792", "H 2.042 -1.312 -1.477"], "intermediate 2": ["C -0.455 0.355 1.824", "N -0.072 0.667 0.419", "C 1.252 1.348 0.387", "Si -1.441 1.582 -0.585", "F -2.464 0.369 -0.228", "F -2.617 2.375 -1.449", "F -1.273 2.850 0.415", "F 0.484 -1.798 -0.656", "F -0.510 1.432 -1.909", "O 1.377 -0.732 -2.879", "O 2.257 -2.290 1.210", "O -2.014 -2.582 -0.520", "H -1.378 -0.234 1.833", "H 0.351 -0.224 2.296", "H -0.604 1.289 2.381", "H 1.186 2.306 0.918", "H 1.997 0.709 0.880", "H 1.555 1.520 -0.652", "H 0.074 -0.257 -0.048", "H 1.054 -1.166 -2.046", "H 0.924 0.124 -2.876", "H 1.582 -2.099 0.505", "H 2.268 -1.490 1.756", "H -2.472 -1.737 -0.396", "H -1.058 -2.319 -0.578"], "saddle 3": ["C -1.415 1.735 -0.524", "N -0.937 0.325 -0.477", "C -1.649 -0.481 -1.508", "Si -0.880 -0.468 1.291", "F -0.488 -1.876 0.569", "F -2.486 -0.397 1.481", "F -0.546 -1.164 2.770", "F -0.216 0.922 1.822", "F 1.758 -0.207 0.142", "O 2.543 -1.178 2.446", "O 2.307 2.296 -0.358", "O 1.780 -2.105 -1.648", "H -1.343 2.104 -1.556", "H -2.462 1.772 -0.198", "H -0.803 2.359 0.133", "H -1.209 -1.480 -1.572", "H -1.561 0.023 -2.480", "H -2.710 -0.559 -1.235", "H 1.700 -1.333 2.900", "H 1.479 2.776 -0.205", "H 2.277 -0.802 1.565", "H 0.066 0.327 -0.720", "H 2.089 1.348 -0.151", "H 1.777 -1.386 -0.961", "H 0.929 -2.550 -1.524"], "intermediate 3": ["C -0.992 -1.779 0.359", "N -0.614 -0.351 0.497", "C -1.807 0.514 0.319", "Si 0.573 0.096 2.043", "F 0.972 1.516 1.156", "F 0.133 -1.328 2.828", "F 1.668 0.511 3.254", "F -0.686 0.921 2.800", "F 1.794 -0.747 1.185", "O 2.215 -1.507 -1.454", "O 0.727 2.421 -1.403", "O 0.281 0.066 -2.740", "H -1.471 -1.939 -0.618", "H -1.693 -2.049 1.157", "H -0.098 -2.407 0.433", "H -2.263 0.311 -0.661", "H -2.534 0.298 1.110", "H -1.513 1.567 0.374", "H 1.539 -0.974 -1.929", "H 0.498 0.180 -3.677", "H -0.002 -0.149 -0.298", "H 2.097 -1.260 -0.517", "H 0.804 2.133 -0.468", "H -0.051 2.999 -1.420", "H 0.425 0.955 -2.330"], "saddle 4": ["C -1.212 0.116 -2.281", "N -0.204 -0.278 -1.292", "C -0.465 -1.595 -0.702", "Si 1.769 1.546 -0.301", "F 2.545 0.085 -0.431", "F 1.280 1.075 1.232", "F 1.864 1.697 -1.954", "F 2.998 2.521 0.128", "F 0.499 2.611 -0.313", "O -1.498 -0.834 2.931", "O 1.296 -1.298 2.643", "O -1.732 1.026 0.835", "H -2.193 0.227 -1.794", "H -1.318 -0.628 -3.093", "H -0.937 1.084 -2.725", "H -1.392 -1.566 -0.110", "H 0.362 -1.870 -0.032", "H -0.576 -2.385 -1.469", "H -1.610 -0.171 2.214", "H -1.390 1.888 1.116", "H 0.688 -0.341 -1.782", "H -0.547 -1.068 2.885", "H 1.443 -2.050 2.049", "H 1.399 -0.510 2.073", "H -1.070 0.718 0.175"], "the products' complex": ["C -1.422 1.515 0.561", "N -1.285 0.361 -0.354", "C -2.540 -0.047 -1.023", "Si 1.491 -1.836 0.941", "F 3.199 -1.780 0.938", "F 1.494 -0.102 1.140", "F 1.563 -3.531 0.733", "F 1.481 -2.017 2.642", "F 1.489 -1.622 -0.772", "O -0.271 -1.836 0.890", "O 2.332 2.050 -0.214", "O 0.939 0.628 -2.195", "H -1.786 2.386 -0.001", "H -2.137 1.260 1.355", "H -0.442 1.735 0.999", "H -2.929 0.792 -1.616", "H -2.328 -0.901 -1.679", "H -3.276 -0.337 -0.261", "H -0.896 -0.472 0.178", "H -0.647 -1.956 1.772", "H 2.059 1.284 0.341", "H 1.843 2.805 0.147", "H 1.196 -0.229 -1.793", "H -0.566 0.574 -1.076", "H 1.438 1.278 -1.652"]}, "run_times": ["search by a learned potential (OrbMol-v2) plus a model of solvation (25 atoms): 900 s on 32 vCPUs (AMD EPYC).", "convergence of saddles, with the descents to their ends, by B3LYP-D4 in C-PCM water, in PySCF, 14 runs (25 atoms): 274 to 791 s each on 8 vCPUs (AMD EPYC, Intel Xeon).", "relaxation of the lowest candidates by B3LYP-D4 in C-PCM water, in PySCF, 8 runs (25 atoms): 231 to 488 s each on 8 vCPUs (AMD EPYC, Intel Xeon).", "vibrations by B3LYP-D4 in C-PCM water, in PySCF, 9 runs (25 atoms): 647 to 1,013 s each on 16 vCPUs (AMD EPYC, Intel Xeon).", "def2-TZVPD single points in PySCF, in four functionals in SMD water, and in ωB97M-V also in C-PCM and a vacuum, 20 runs (2 to 25 atoms): 11 to 1,533 s each on 4 vCPUs (AMD EPYC, Intel Xeon).", "search by a learned potential (OrbMol-v2) plus a model of solvation, 2 runs (12 to 13 atoms): 23 to 333 s each on 16 vCPUs (AMD EPYC).", "relaxation of the lowest candidates by B3LYP-D4 in C-PCM water, in PySCF, 5 runs (2 to 13 atoms): 12 to 105 s each on 4 vCPUs (AMD EPYC, Intel Xeon).", "vibrations by B3LYP-D4 in C-PCM water, in PySCF, 5 runs (2 to 13 atoms): 7 to 306 s each on 4 vCPUs (AMD EPYC).", "search by a learned potential (OrbMol-v2) plus a model of solvation, 3 runs (2 to 10 atoms): 11 to 22 s each on 4 vCPUs (AMD EPYC, Intel Xeon)."]}